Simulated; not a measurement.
{"formula": "Mg3Zn8Sn", "space_group": "P3m1", "property": "plasma frequency and Fermi velocity", "method": {"name": "r²SCAN", "program": "The DFT code and BoltzTraP2 26.3.1", "known_error": "In our tests on 28 metals, its plasma frequencies missed the measured ones by 13% in the median and were mostly too high, most of all in the magnets Fe and FeSn, at 1.7 and 2.6 times the measured."}, "notes": ["BoltzTraP2 interpolated the bands from 884 irreducible k-points. The sums over the Fermi surface are at 300 K, without spin–orbit coupling. The plasma frequency is Drude's, unscreened. All electrons are taken to have one mean free path λ, which isn't calculated. Correlations that make electrons heavier are left out.", "The remaining notes are on the crystal's structure and ground state.", "r²SCAN puts grey tin, the reference for Sn, about 0.1 eV per atom too far below white tin, the metal (against the real difference in Mehl et al., arXiv:2010.07168). So a metal's formation energy can be about 0.1 eV too high for each Sn atom, as our fit to measured intermetallics also finds, with a wide scatter. That changes its energy above the hull only where elemental Sn is a competing phase."], "values": {"plasma_frequency_eV": 5.48, "rms_fermi_velocity_1e5_m_per_s": 8.6, "resistivity_times_mean_free_path_1e-16_ohm_m2": 15.1, "lowest_plasma_frequency_eV": 5.25, "highest_plasma_frequency_eV": 5.59, "resistivity_times_mean_free_path_along_best_axis_1e-16_ohm_m2": 14.6, "resistivity_times_mean_free_path_along_worst_axis_1e-16_ohm_m2": 16.2}, "structure": {"cell": {"a": 5.186, "c": 8.588}, "sites": [["Mg", "1a", 0, 0, 0], ["Mg", "1a", 0, 0, 0.3653], ["Mg", "1b", "1/3", "2/3", 0.4911], ["Zn", "1c", "2/3", "1/3", 0.4354], ["Zn", "1c", "2/3", "1/3", 0.9347], ["Zn", "3d", 0.4983, 0.5017, 0.1875], ["Zn", "3d", 0.8366, 0.1634, 0.6758], ["Sn", "1b", "1/3", "2/3", 0.8675]], "relaxed_in": "r²SCAN", "starting_structure": "a calculated one from the Alexandria database"}, "ground_state": {"method": "r²SCAN", "program": "dft", "energy_above_hull_meV_per_atom": 56, "magnetic_order": "none"}, "notes_on_the_results": {"notes": ["The plasma frequency is 5.59 eV in the ab plane and 5.25 along c, with a root mean square of 5.48. On their own k-mesh, these sums have 0.26 states per eV and atom at the Fermi level.", "The resistivity times λ is 14.6 × 10⁻¹⁶ Ω m² in the ab plane and 16.2 along c, with a harmonic mean of 15.1."]}, "run_times": {"this_property": ["r²SCAN single point with band energies, 7 runs (12 atoms, 288 k-points): from 8 s (bands at 54 k-points) to 44 s (bands at 884 k-points) on 16 vCPUs (AMD EPYC), summing to 3.4 min.", "BoltzTraP2, band interpolation and Boltzmann transport, 4 runs (12 atoms, 9 bands): from 15 s (54 irreducible k-points) to 18 s (147 irreducible k-points) on 4 vCPUs (AMD EPYC), summing to 66 s.", "Together these used 59 vCPU-minutes."]}}